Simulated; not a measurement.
{"formula": "Rb3Pr2HoTe6", "space_group": "C2/m", "property": "relaxed structure and formation energy", "method": {"name": "r²SCAN+rVV10", "program": "our DFT code"}, "notes": ["A learned potential took the relaxation's first steps, and DFT finished it. No distortion of lower symmetry was looked for, except any that an order of spins or orbitals brings, so the crystal may be unstable against one.", "The hull is built from a list of measured and predicted phases of these elements, in the same method. Most of those were relaxed by a learned potential and then loosely by DFT, which in a few left the potential's cell as it was.", "A label such as Rb1 counts that element's sites, in the structure's order.", "The formation energy is relative to bcc Rb, double hcp Pr, hcp Ho (taken without spin, though weak 5d moments would lower that metal by about 20 meV per atom in r²SCAN with 4f frozen) and trigonal Te.", "Our list of phases has no other structure of this formula, so none was compared.", "Pr and Ho are calculated as trivalent, with their 4f electrons held in the core, so those moments and levels are left out. Their PAW files are pslibrary's, regenerated with an added f projector that was set by agreement with VASP.", "Holding 4f in the core leaves false steps in formation energy from one lanthanide to the next. The energy above the hull mostly cancels these steps. A frozen 4f shell overstates the lanthanides' contraction. In our r²SCAN tests against measured cells, insulators' volumes were typically 2% too large with Pr or Nd and 1 to 2% too small with Dy to Tm, against 0.5% too large with Y, La or Lu.", "The gap in r²SCAN+rVV10 is typically 20 to 30% too narrow, by our tests."], "structure": {"cell": {"a": 7.935, "b": 13.746, "c": 8.851, "beta": 107.41}, "sites": [["Rb", "2a", 0, 0, 0], ["Rb", "4g", 0, 0.3299, 0], ["Pr", "4h", 0, 0.1662, 0.5], ["Ho", "2d", 0, 0.5, 0.5], ["Te", "4i", 0.2466, 0, 0.7075], ["Te", "8j", 0.23, 0.3385, 0.706]], "relaxed_in": "r²SCAN+rVV10", "before_relaxation": {"source": "a calculated one from the Alexandria database", "space_group": "C2/m", "cell": {"a": 8.011, "b": 13.876, "c": 8.977, "beta": 107.34}, "sites": [["Rb", "2a", 0, 0, 0], ["Rb", "4g", 0, 0.3306, 0], ["Pr", "4h", 0, 0.1663, 0.5], ["Ho", "2d", 0, 0.5, 0.5], ["Te", "4i", 0.2449, 0, 0.7042], ["Te", "8j", 0.2294, 0.3382, 0.7032]]}}, "values": {"formation_energy_eV_per_atom": -1.658, "energy_above_hull_meV_per_atom": 4, "band_gap_eV": 1.55, "gap_is_direct": false, "least_direct_gap_eV": 2.08, "density_g_per_cm3": 5.29, "volume_Å3_per_atom": 38.39, "magnetic_order_without_4f_moments": "none", "dimensions_of_bonding": 3, "is_polar": false, "nearest_neighbours_Å": {"Ho–Te": 3.1, "Pr–Te": 3.2, "Rb–Te": 3.6}, "neighbours": {"Rb1": "6 Te (4 at 3.60 and 2 at 3.68 Å) [RbTe₆ octahedron, angles 76 to 104°]", "Rb2": "6 Te (2 at 3.60, 2 at 3.62 and 2 at 3.66 Å) [RbTe₆ octahedron, angles 76 to 103°]", "Pr": "6 Te (4 at 3.20 and 2 at 3.21 Å) [PrTe₆ octahedron, angles 85 to 93°]", "Ho": "6 Te at 3.10 Å [HoTe₆ octahedron]", "Te1": "1 Ho at 3.10 Å, 2 Pr at 3.20 Å and 3 Rb (2 at 3.62 and 1 at 3.68 Å)", "Te2": "1 Ho at 3.10 Å, 2 Pr at 3.20 and 3.21 Å and 3 Rb (2 at 3.60 and 1 at 3.66 Å)"}, "lowest_mixture_of_other_formulas": [{"formula": "RbPrTe2", "space_group": "R-3m", "share_of_atoms": 0.667, "formation_energy_eV_per_atom": -1.672, "structure_is_by_analogy": true}, {"formula": "RbHoTe2", "space_group": "R-3m", "share_of_atoms": 0.333, "formation_energy_eV_per_atom": -1.641, "structure_is_by_analogy": true}], "energy_above_that_mixture_meV_per_atom": 4}, "notes_on_the_results": {"notes": ["Through its 6 Te, Pr shares edges with 3 Pr and 3 Ho. Through its 6 Te, Ho shares edges with 6 Pr. That count leaves out Rb.", "No moments survive from a start with parallel spins.", "The band gap is indirect, from Γ to the zone-boundary point k = (0, 1, 0). The least direct gap lies at a point near k = (0, 0.89, 0). The calculation leaves out spin–orbit coupling, which may narrow its gap. In our tests on 257 tellurides, it took 0.2 eV off the gap in the median, and up to 0.6. Here k is in the reciprocal axes of the conventional cell.", "A further run with spin–orbit coupling gave no result, since in it the electrons did not reach self-consistency."], "on_the_method": {"known_error": "On compounds with a large volume per atom in our tests, it missed measured formation enthalpies by 0.06 eV per atom and volumes by 1.7% on average. Its competing phases and elements may have used any of our builds. Put on one zero, their energies agreed within 0.13 meV per atom in nine of ten, but about one magnetic run in fifty ended in another state."}}, "run_times": {"relaxation_and_ground_state": ["The learned potential PET-OMat, first guess at the structure, which DFT may not use (12 atoms): 6 s on 4 vCPUs (AMD EPYC).", "Our DFT code, r²SCAN+rVV10 single point (12 atoms, 3×3×3 k-mesh, spin-polarised): 26 s on 4 vCPUs (Intel Xeon).", "Our DFT code, r²SCAN+rVV10 relaxation, 2 runs (12 atoms): 15 s (3×3×3 k-mesh, 6 steps) and 17 s (100 k-points, 2 steps) on 16 vCPUs (Intel Xeon).", "Our DFT code, r²SCAN+rVV10 single point with band energies, 3 runs (12 atoms, 3×3×3 k-mesh): from 15 s (bands at 65 k-points) to 19 s (bands at 45 k-points) on 16 vCPUs (Intel Xeon), summing to 49 s.", "Our DFT code, r²SCAN+rVV10 single point with band energies, 2 runs (12 atoms, 3×3×3 k-mesh, bands at 8 k-points): 24 to 28 s each on 4 vCPUs (Intel Xeon)."]}}